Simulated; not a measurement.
{"formula": "CuTaS3", "space_group": "Pnma", "property": "refractive index and optical absorption", "method": {"name": "r²SCAN by independent particles, moved to HSE06's gap, without excitons, local fields, phonons or spin–orbit coupling", "program": "dft", "known_error": "In our tests on 54 crystals with direct gaps over 1.2 eV, it missed the refractive index measured below the gap by 3% on average, while Abbe numbers were about a quarter too high, and absorption near the edge was often only half the measured."}, "notes": ["The onsets share the error of HSE06's gap. In our tests on nine compounds of Cu with an early transition metal, HSE06 was usually too wide, by 0.3 eV on average, and in two such oxides of Ag it was within 0.25.", "Coordinates of k are in the reciprocal axes of the conventional cell.", "The remaining notes are on the crystal's structure and ground state.", "r²SCAN puts Cu's and Ag's filled d levels too high, so such a compound's gap is typically 0.6 to 1.1 eV too narrow, and can close."], "caution": "Some of these results are doubtful; see the notes after them.", "structure": {"cell": {"a": 9.555, "b": 3.509, "c": 11.871}, "sites": [["Cu", "4c", 0.2289, 0.25, 0.2138], ["Ta", "4c", 0.3937, 0.25, 0.8679], ["S", "4c", 0.2765, 0.25, 0.4011], ["S", "4c", 0.4196, 0.25, 0.0985], ["S", "4c", 0.4164, 0.25, 0.6765]], "relaxed_in": "r²SCAN", "starting_structure": "a measured one from the Crystallography Open Database"}, "values": {"refractive_index_at_long_wavelengths": 3.19, "electronic_permittivity": 10.1, "refractive_index_at_589_nm": 3.07, "refractive_index_at_589_nm_by_polarisation": {"along a": 2.71, "along b": 3.21, "along c": 3.29}, "birefringence_at_long_wavelengths": 0.494, "birefringence_at_589_nm": 0.582, "abbe_number": null, "onset_of_direct_absorption_at_1_per_μm_eV": 1.19, "onset_above_band_gap_eV": 0.03, "onset_of_direct_absorption_at_10_per_μm_eV": 1.47, "direct_absorption_at_589_nm_per_μm": 14, "efficiency_of_an_ideal_solar_cell_0.5_μm_thick_by_direct_absorption_percent": 31.8}, "measured": ["The measured optical gap is about 1 eV, at an unstated temperature, by diffuse reflectance, on a powder, taken here to be of the form with space group Pnma (Heo et al., Chemistry of Materials, 2017).", "A measured optical gap includes the effect of vibrations, which usually narrow it, by as much as 1 eV in the widest gaps. The exciton's binding lowers it too, and only some calculations include that. It can lie above a calculated one where the gap is indirect or forbidden, or where it is read from a Tauc plot, which depends on the kind of transition that is assumed."], "ground_state": {"method": "r²SCAN", "program": "dft", "energy_above_hull_meV_per_atom": 0, "magnetic_order": "none"}, "notes_on_the_results": {"notes": ["Every transition is moved up by 0.55 eV, which makes the least direct gap 1.19 eV, as in HSE06. The band gap in HSE06 is 1.15 eV, and without phonons nothing is absorbed between the two.", "The transition across r²SCAN's least direct gap, at a point near k = (0, 0, 0.31), is weak: its Kane energy 2|p|²/m is 0.19 eV, as a mean over polarisations (0.00 along a, 0.56 along b and 0.00 along c). That is summed over the 2 transitions within about 0.03 eV of the lowest. The first transition at that point whose mean Kane energy is 1 eV or more lies 1.18 eV higher.", "Some polarisation reaches 1 per μm at 1.19 eV, and at 1.39 eV all of them do, a spread of 0.21 eV. By axis, it is first reached at 1.22 eV along a, 1.19 eV along b and 1.39 eV along c.", "Up to 8 eV, the mean ε₂, smoothed, has peaks of 6.6 at 1.6 eV, 9.6 at 3.5 eV, 8.7 at 5.6 eV and 7.5 at 6.5 eV.", "Light of 589 nm lies above the direct gap, so the index there is the real part of a complex one, which we haven't tested and which can change fast with the wavelength. The mean index rises by 0.2486 from 656 to 486 nm, for an Abbe number of 8.3, which doesn't count, since the crystal absorbs at or near those wavelengths.", "Sunlight (AM1.5G) offers 42.2 mA/cm² above the band gap of 1.15 eV, of which a film 500 nm thick on a mirror, with no reflection at its front, absorbs 40.2. With only the radiative loss of a perfect absorber with that gap, a film's efficiency would be 31.8%."]}, "run_times": {"this_property": ["HSE06 single point with band energies (20 atoms, 48 k-points, bands at 3 k-points): 35 s on 32 vCPUs (AMD EPYC).", "r²SCAN single point with independent-particle optics, 2 runs (20 atoms, 84 k-points): 43 s (1 k-point for the optics, 49 empty bands) and 14 min (97 empty bands) on 4 vCPUs (AMD EPYC).", "Together these used 78 vCPU-minutes."]}}